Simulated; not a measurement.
{"formula": "Pb4ScTa3O13", "space_group": "R3m", "property": "refractive index and optical absorption", "method": {"name": "r²SCAN by independent particles, moved to HSE06's gap, without excitons, local fields, phonons or spin–orbit coupling", "program": "dft", "known_error": "In our tests on 54 crystals with direct gaps over 1.2 eV, it missed the refractive index measured below the gap by 3% on average, while Abbe numbers were about a quarter too high, and absorption near the edge was often only half the measured."}, "notes": ["If p, d or f levels of Pb form a band edge, spin–orbit coupling mixes them, which can brighten a weak or forbidden transition, though not one that parity forbids, and can shrink the spread between polarisations.", "The onsets share the error of HSE06's gap. In our tests on 25 oxides of early transition metals to which it gave 2 to 4 eV, HSE06 missed the measured gap, mostly an edge of absorption, by 0.4 eV on average, and was usually too wide.", "The remaining notes are on the crystal's structure and ground state.", "The gap in r²SCAN is typically 20 to 30% too narrow, by our tests.", "With spin–orbit coupling a gap in r²SCAN is usually too narrow, so it needn't be nearer the real one than the gap without."], "caution": "Some of these results are doubtful; see the notes after them.", "structure": {"cell": {"a": 7.507, "c": 18.459}, "sites": [["Pb", "3a", 0, 0, 0], ["Pb", "9b", 0.1644, 0.8356, 0.8288], ["Sc", "3a", 0, 0, 0.5042], ["Ta", "9b", 0.1669, 0.8331, 0.3364], ["O", "3a", 0, 0, 0.8779], ["O", "9b", 0.1286, 0.8714, 0.6921], ["O", "9b", 0.1424, 0.8576, 0.446], ["O", "9b", 0.2017, 0.7983, 0.2368], ["O", "9b", 0.2056, 0.7944, 0.9893]], "relaxed_in": "r²SCAN", "starting_structure": "a guess, made by putting other elements into another crystal's structure, and relaxing or resizing it with learned potentials"}, "values": {"refractive_index_at_long_wavelengths": 2.32, "electronic_permittivity": 5.37, "refractive_index_at_589_nm": 2.41, "refractive_index_at_589_nm_by_polarisation": {"across c": 2.39, "along c": 2.45}, "birefringence_at_long_wavelengths": 0.055, "birefringence_at_589_nm": 0.062, "abbe_number": 18, "onset_of_direct_absorption_at_1_per_μm_eV": 3.28, "onset_above_band_gap_eV": 0.59, "onset_of_direct_absorption_at_10_per_μm_eV": 4.23, "direct_absorption_at_589_nm_per_μm": 0, "efficiency_of_an_ideal_solar_cell_0.5_μm_thick_by_direct_absorption_percent": 1.8}, "ground_state": {"method": "r²SCAN", "program": "dft", "energy_above_hull_meV_per_atom": 0, "magnetic_order": "none"}, "notes_on_the_results": {"notes": ["Every transition is moved up by 0.73 eV, which makes the least direct gap 3.20 eV, as in HSE06. The band gap in HSE06 is 2.69 eV, and without phonons nothing is absorbed between the two.", "The transition across r²SCAN's least direct gap, at Γ, is weak: its Kane energy 2|p|²/m is 0.12 eV, as a mean over polarisations (0.00 across c and 0.36 along c). The first transition at that point whose mean Kane energy is 1 eV or more lies 0.06 eV higher.", "Some polarisation reaches 1 per μm at 3.27 eV, and at 3.65 eV all of them do, a spread of 0.38 eV. By axis, it is first reached at 3.27 eV across c and 3.65 eV along c.", "Up to 10 eV, the mean ε₂, smoothed by 0.1 eV, has a peak of 10 at 6.2 eV.", "Sunlight (AM1.5G) offers 4.1 mA/cm² above the band gap of 2.69 eV, of which a film 500 nm thick on a mirror, with no reflection at its front, absorbs 0.8 by direct transitions. With only the radiative loss of a perfect absorber with that gap, a film's efficiency would be 1.8%. With so indirect a gap a real film also absorbs with a phonon's help, as silicon does, and could be far more efficient.", "Spin–orbit coupling, which is left out, narrows the least direct gap by 0.13 eV, and may move the onsets by as much."]}, "run_times": {"this_property": ["HSE06 single point with band energies (21 atoms, 3×3×3 k-mesh, bands at 3 k-points): 60 s on 16 vCPUs (Intel Xeon).", "r²SCAN single point with independent-particle optics (21 atoms, 4×4×4 k-mesh, 176 bands, k·p interpolation between the k-points): 2.5 min on 4 vCPUs (Intel Xeon).", "r²SCAN single point with independent-particle optics (21 atoms, 4×4×4 k-mesh, 1 k-point for the optics, 51 empty bands): 30 s on 4 vCPUs (Intel Xeon).", "Together these used 28 vCPU-minutes."]}}